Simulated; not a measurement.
{"material": "amorphous SiO₂/largely crystalline HfO₂ with an oxide layer of 50% Ca and 50% La", "family": "dipole layers between amorphous silica and largely crystalline hafnia", "design": {"dopant": "Ca", "codopant": "La", "share": 50}, "added_cations_1e14_per_cm2": {"Ca": 3.63, "La": 3.63}, "method": "Learned potentials made this structure. NEP89 quenched the two films, and PET-MAD relaxed them, and then, with every mass set to 25 u, melted the middle of the stack at 5000 K, held it at 3200 K for 4.5 ps, cooled it to 1400 K in 9 ps and then to 100 K, and relaxed it. r²SCAN at 500 eV (PAW, Γ point, dipole correction) then relaxed it for up to 12 steps, towards 0.12 eV/Å. Atoms tagged 0 stayed where the potentials put them, and those tagged 2 moved as one body. The undoped stacks' and crystalline oxides' values were calculated beforehand in the DFT code, with the same PAW files. A threshold shift is the vacuum step of a blank, which is the same stack with a layer of HfO₂, less this stack's.", "check_against_measurements": "This method missed its check: for six elements, differences between mean shifts were 0.32 V off, where 0.25 was allowed and predicting no change gives 0.44. That supports a large change's direction, and not its size. The other quantities are unchecked. No measured shift was compared for Ca.", "limits": "There is no silicon channel, gate metal or fixed charge, and the layer was put at the interface by hand. The potentials have no explicit long-range electrostatics. PET-MAD's energies favour large dipoles more than r²SCAN's do, so it probably exaggerates differences between layers. The slab's free faces can set its gap. The melt's height is fixed by an assumed volume for each oxide, which the added thickness mostly repeats.", "note": "This is one small glass. Its step scatters from glass to glass by 0.6 to 1.2 V, depending on the layer, so only the mean of many is a prediction. A state's shares are as the DFT code divides it among the atoms, and another division would give other shares.", "zero_of_the_shifts": "The blank only adds HfO₂ to HfO₂, which should shift nothing, yet its vacuum step lies 0.26 ± 0.05 V from that of the stack with no layer, for an unknown cause. So the zero of these shifts is unsure by about that much, and those from the blank were mostly more negative than the measured ones.", "threshold_shift_of_all_cells_V": {"mean": -0.722, "standard_error": 0.076, "cells": 127, "mean_from_the_stack_with_no_layer": -0.454}, "r2SCAN": {"vacuum_step_hafnia_less_silica_eV": -0.76, "slab_gap_eV": 4.338, "highest_filled_state_shares": {"O": 0.94, "Si": 0.04, "Hf": 0.0, "La": 0.0, "Ca": 0.01}, "lowest_empty_state_shares": {"O": 0.43, "Si": 0.0, "Hf": 0.44, "La": 0.07, "Ca": 0.05}, "threshold_shift_V": 0.306, "largest_force_left_eV_per_angstrom": 0.099, "dopants": {"Ca": {"effective_coordination_number": 5.1, "oxygen_bond_angstrom": 2.343, "share_of_its_oxygens_on_Si": 0.5, "share_of_its_oxygens_on_Hf": 0.6}, "La": {"effective_coordination_number": 5.05, "oxygen_bond_angstrom": 2.423, "share_of_its_oxygens_on_Si": 0.48, "share_of_its_oxygens_on_Hf": 0.71}}, "Si_O_Si_bridges": 40, "oxygens_on_one_Si": 16, "O_O_bonds": 0}, "structure_from_the_learned_potentials": {"cell_angstrom": [10.5, 10.5, 29.0], "elements": "O O Si Si Si O O O Si O O Si O O Si O Si O Si Si O O O O O Si O Si O O O O Si O Si Si O O Si O O O O Si O O O O O O Si O O Si O O O O O O Si O Si O Si Si O O O Si Si O O O O O O O Hf O O Hf O Hf O Hf Hf O Hf O Hf Hf O O Hf O O O Hf O O O O O O Hf O O Hf O O Hf O O Hf O Hf O Hf O Hf Hf Hf O Hf O Hf O O O Hf O O O O O O O O O Hf O O Hf La O O O O O La O Ca O O Ca O O Ca Ca La La", "tags": "111000111001100110111010000111100000001000100111101011110011111010111000221111211121221112211211222122211221112111112111122122111212121122111112111111111111111111", "positions_angstrom": [[6.514, 8.977, 10.277], [1.708, 1.585, 10.378], [0.688, 5.308, 10.563], [5.177, 0.056, 6.745], [10.236, 8.836, 7.13], [8.065, 0.122, 8.444], [5.036, 7.47, 13.27], [3.314, 5.625, 13.791], [8.436, 1.106, 11.378], [1.141, 4.42, 7.524], [4.697, 5.555, 5.564], [3.048, 9.308, 10.837], [8.328, 4.317, 13.435], [2.021, 5.082, 5.159], [1.091, 3.98, 5.958], [1.673, 5.425, 11.818], [4.842, 6.069, 14.103], [6.965, 6.523, 6.707], [10.371, 9.256, 10.323], [4.647, 4.059, 9.196], [1.061, 6.28, 9.328], [5.476, 10.496, 8.308], [8.072, 6.67, 9.223], [4.266, 1.364, 6.345], [8.49, 2.088, 6.715], [3.159, 6.142, 5.69], [2.283, 10.496, 5.374], [6.717, 10.308, 9.375], [0.802, 3.813, 10.03], [9.41, 10.322, 11.056], [5.468, 4.513, 10.467], [9.384, 10.019, 6.335], [2.674, 8.983, 5.888], [4.204, 9.258, 6.465], [2.622, 1.268, 6.358], [8.585, 3.684, 6.371], [8.774, 4.814, 7.552], [2.877, 6.382, 7.277], [2.913, 1.354, 9.301], [6.706, 0.15, 6.138], [2.934, 7.616, 5.006], [1.292, 8.655, 6.719], [1.403, 9.431, 10.804], [8.154, 0.487, 6.866], [1.854, 2.555, 5.779], [9.769, 7.873, 10.924], [3.247, 4.903, 9.267], [3.57, 7.921, 10.271], [4.053, 2.518, 9.14], [9.471, 7.399, 6.938], [3.099, 2.817, 15.523], [7.084, 4.106, 5.78], [7.641, 6.582, 11.966], [0.464, 2.509, 10.917], [6.976, 0.94, 10.567], [5.949, 5.113, 13.395], [10.009, 3.853, 5.525], [5.543, 4.683, 7.928], [4.117, 2.858, 16.811], [9.651, 5.381, 11.044], [8.741, 6.677, 10.732], [3.793, 2.569, 14.137], [2.02, 6.351, 13.108], [2.164, 1.002, 7.917], [7.502, 5.676, 13.42], [2.068, 5.464, 8.34], [7.938, 1.109, 12.903], [3.576, 0.04, 9.9], [0.764, 2.545, 12.481], [8.352, 6.4, 7.57], [6.032, 5.204, 6.454], [10.206, 9.215, 8.711], [9.335, 3.324, 22.35], [1.829, 10.184, 21.731], [9.992, 1.77, 20.544], [7.244, 4.569, 16.988], [6.998, 0.775, 16.594], [6.812, 6.396, 18.799], [3.272, 8.585, 22.179], [10.165, 5.327, 20.128], [9.794, 3.373, 18.375], [8.853, 10.404, 16.878], [9.914, 8.668, 23.994], [5.752, 3.752, 20.89], [1.86, 1.59, 23.656], [3.041, 1.548, 21.993], [6.862, 6.708, 16.699], [4.994, 5.727, 21.054], [3.505, 8.847, 14.063], [4.089, 3.366, 22.145], [8.647, 1.405, 22.145], [0.486, 0.051, 19.935], [9.226, 10.352, 18.762], [6.771, 4.74, 22.89], [5.844, 0.011, 21.12], [4.681, 3.431, 19.263], [9.726, 7.018, 22.108], [7.173, 7.731, 23.921], [5.897, 6.604, 22.969], [9.555, 1.63, 16.098], [9.84, 10.159, 21.854], [1.465, 3.54, 21.856], [1.941, 8.636, 23.809], [6.762, 1.919, 21.299], [2.329, 7.855, 12.768], [0.586, 6.911, 23.569], [1.683, 6.8, 21.871], [2.049, 1.75, 20.236], [5.407, 7.527, 19.782], [2.408, 5.023, 20.14], [1.852, 5.015, 23.879], [1.903, 10.121, 16.321], [1.547, 0.359, 18.248], [5.285, 9.622, 14.832], [0.441, 3.024, 16.702], [1.646, 6.352, 17.912], [8.68, 5.228, 22.11], [1.877, 3.254, 18.26], [0.738, 3.453, 19.938], [6.491, 9.282, 19.657], [1.304, 6.786, 19.81], [2.984, 5.161, 22.17], [0.472, 3.373, 23.55], [2.103, 4.133, 15.763], [8.342, 8.528, 22.516], [9.856, 1.408, 23.837], [5.641, 9.76, 16.743], [7.654, 4.369, 20.389], [0.288, 8.493, 19.747], [7.34, 10.321, 22.513], [3.397, 1.71, 18.531], [9.876, 5.198, 23.89], [7.582, 8.696, 16.82], [5.357, 8.376, 21.732], [3.302, 7.872, 20.187], [9.034, 6.54, 17.647], [3.902, 6.751, 23.231], [4.268, 0.009, 22.417], [0.01, 9.353, 16.253], [7.432, 7.04, 21.386], [8.443, 4.865, 18.603], [9.838, 4.282, 15.729], [2.614, 8.29, 15.816], [0.648, 10.258, 23.443], [3.581, 5.014, 17.732], [3.85, 9.862, 12.209], [9.368, 2.271, 10.708], [5.21, 7.903, 17.661], [1.91, 1.714, 15.962], [2.296, 10.376, 14.35], [0.299, 6.927, 16.126], [7.719, 6.584, 14.751], [6.225, 10.041, 12.587], [5.101, 6.076, 15.711], [4.423, 0.939, 20.07], [10.494, 4.24, 13.588], [3.906, 0.134, 17.271], [0.71, 6.262, 14.016], [8.538, 8.179, 19.169], [2.635, 1.355, 12.762], [7.686, 2.943, 15.33], [5.375, 6.798, 10.748]]}, "structure_after_r2SCAN": {"cell_angstrom": [10.5, 10.5, 29.0], "elements": "O O Si Si Si O O O Si O O Si O O Si O Si O Si Si O O O O O Si O Si O O O O Si O Si Si O O Si O O O O Si O O O O O O Si O O Si O O O O O O Si O Si O Si Si O O O Si Si O O O O O O O Hf O O Hf O Hf O Hf Hf O Hf O Hf Hf O O Hf O O O Hf O O O O O O Hf O O Hf O O Hf O O Hf O Hf O Hf O Hf Hf Hf O Hf O Hf O O O Hf O O O O O O O O O Hf O O Hf La O O O O O La O Ca O O Ca O O Ca Ca La La", "tags": "111000111001100110111010000111100000001000100111101011110011111010111000221111211121221112211211222122211221112111112111122122111212121122111112111111111111111111", "positions_angstrom": [[6.497, 9.006, 10.271], [1.75, 1.733, 10.425], [0.632, 5.446, 10.56], [5.177, 0.056, 6.745], [10.236, 8.836, 7.13], [8.065, 0.122, 8.444], [4.922, 7.935, 13.298], [3.172, 6.089, 13.787], [8.388, 1.103, 11.39], [1.141, 4.42, 7.524], [4.697, 5.555, 5.564], [2.967, 9.463, 10.937], [8.077, 4.598, 13.531], [2.021, 5.082, 5.159], [1.091, 3.98, 5.958], [1.622, 5.75, 11.781], [4.696, 6.526, 14.092], [6.965, 6.523, 6.707], [10.341, 9.308, 10.311], [4.651, 4.08, 9.206], [1.032, 6.321, 9.261], [5.476, 10.496, 8.308], [8.078, 6.715, 9.208], [4.266, 1.364, 6.345], [8.49, 2.088, 6.715], [3.159, 6.142, 5.69], [2.283, 10.496, 5.374], [6.714, 10.34, 9.378], [0.769, 3.931, 10.084], [9.293, 10.302, 10.998], [5.454, 4.55, 10.481], [9.384, 10.019, 6.335], [2.674, 8.983, 5.888], [4.204, 9.258, 6.465], [2.622, 1.268, 6.358], [8.585, 3.684, 6.371], [8.774, 4.814, 7.552], [2.877, 6.382, 7.277], [2.901, 1.394, 9.309], [6.706, 0.15, 6.138], [2.934, 7.616, 5.006], [1.292, 8.655, 6.719], [1.34, 9.605, 10.783], [8.154, 0.487, 6.866], [1.854, 2.555, 5.779], [9.835, 7.885, 10.911], [3.249, 4.934, 9.28], [3.491, 8.019, 10.508], [4.054, 2.546, 9.122], [9.471, 7.399, 6.938], [2.89, 3.342, 15.561], [7.084, 4.106, 5.78], [7.601, 6.8, 11.947], [0.48, 2.625, 10.987], [6.955, 1.013, 10.519], [5.76, 5.566, 13.314], [10.009, 3.853, 5.525], [5.543, 4.683, 7.928], [3.884, 3.352, 16.87], [9.586, 5.45, 11.076], [8.714, 6.771, 10.728], [3.683, 3.135, 14.225], [1.838, 6.711, 13.076], [2.164, 1.002, 7.917], [7.35, 6.012, 13.438], [2.068, 5.464, 8.34], [7.861, 1.024, 12.892], [3.546, 0.057, 9.865], [0.808, 2.817, 12.535], [8.352, 6.4, 7.57], [6.032, 5.204, 6.454], [10.206, 9.215, 8.711], [9.065, 3.9, 22.351], [1.559, 10.761, 21.732], [9.721, 2.343, 20.544], [7.016, 5.105, 17.072], [6.75, 1.289, 16.608], [6.646, 6.987, 18.834], [3.002, 9.161, 22.18], [9.904, 5.926, 20.117], [9.559, 3.942, 18.382], [8.638, 10.918, 16.824], [9.644, 9.244, 23.995], [5.495, 4.312, 20.907], [1.59, 2.166, 23.657], [2.771, 2.124, 21.994], [6.665, 7.222, 16.719], [4.74, 6.306, 21.055], [3.315, 9.24, 14.14], [3.819, 3.943, 22.147], [8.376, 1.982, 22.146], [0.219, 0.637, 19.928], [8.999, 10.912, 18.708], [6.5, 5.317, 22.891], [5.571, 0.576, 21.124], [4.431, 4.022, 19.287], [9.456, 7.594, 22.11], [6.902, 8.307, 23.922], [5.627, 7.181, 22.97], [9.298, 2.187, 16.114], [9.57, 10.736, 21.856], [1.194, 4.116, 21.857], [1.671, 9.212, 23.811], [6.485, 2.485, 21.299], [2.097, 8.258, 12.852], [0.316, 7.487, 23.57], [1.413, 7.376, 21.872], [1.774, 2.323, 20.242], [5.189, 8.067, 19.802], [2.139, 5.601, 20.138], [1.582, 5.592, 23.88], [1.698, 10.631, 16.324], [1.295, 0.937, 18.236], [5.091, 9.991, 14.938], [0.214, 3.566, 16.718], [1.367, 6.898, 17.895], [8.41, 5.804, 22.112], [1.637, 3.803, 18.272], [0.495, 4.036, 19.937], [6.203, 9.867, 19.615], [1.085, 7.389, 19.79], [2.713, 5.737, 22.171], [0.202, 3.949, 23.551], [1.925, 4.669, 15.802], [8.072, 9.104, 22.517], [9.586, 1.984, 23.839], [5.411, 10.255, 16.823], [7.397, 4.935, 20.404], [0.042, 9.077, 19.762], [7.069, 10.897, 22.515], [3.128, 2.238, 18.535], [9.606, 5.775, 23.892], [7.353, 9.215, 16.831], [5.086, 8.952, 21.733], [3.044, 8.44, 20.185], [8.799, 7.096, 17.59], [3.632, 7.328, 23.232], [3.998, 0.585, 22.418], [-0.21, 9.889, 16.211], [7.149, 7.632, 21.384], [8.251, 5.457, 18.661], [9.678, 4.852, 15.744], [2.332, 8.757, 15.847], [0.378, 10.834, 23.445], [3.334, 5.566, 17.74], [3.72, 10.176, 12.254], [9.401, 2.274, 10.828], [4.962, 8.348, 17.672], [1.677, 2.244, 15.94], [2.28, 10.883, 14.403], [0.058, 7.384, 16.02], [7.548, 6.976, 14.728], [6.151, 10.009, 12.636], [4.947, 6.514, 15.694], [4.154, 1.52, 20.088], [10.271, 4.492, 13.551], [3.658, 0.627, 17.309], [0.499, 6.538, 13.928], [8.313, 8.751, 19.135], [2.793, 1.804, 12.779], [7.358, 3.443, 15.53], [5.297, 6.858, 10.748]]}, "run_times": ["melt and quench of 2 cells with the learned potential PET-MAD, 64 runs (162 atoms): 2,109 to 5,651 s each on 4 vCPUs (AMD EPYC, Intel Xeon).", "r²SCAN relaxation, 128 runs (162 atoms): 99 to 1,797 s each on 16 vCPUs (AMD EPYC, Intel Xeon).", "HSE06 single point, 4 runs (162 atoms): 420 to 709 s each on 16 vCPUs (AMD EPYC)."]}